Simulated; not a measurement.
{"formula": "NiF2", "space_group": "P4_2/mnm", "property": "magnetic ground state among collinear orders", "method": {"name": "r²SCAN+U (U = 2.4 eV on Ni)", "program": "dft", "known_error": "On oxides and halides with a U in our tests, it told rightly whether a magnet has a net moment or is an antiferromagnet in 158 of 184, missed measured ordered moments by 0.3 μB on average, and gave an order to 10 of 11 that really have none. Its competing phases and elements may have used one too. Put on one zero, their energies agreed within 0.13 meV per atom in nine of ten, but about one magnetic run in fifty ended in another state."}, "notes": ["The moments are spins alone, and a site's is that within a sphere whose radius is about 0.4 of its atom's shortest bond.", "In our tests on five chlorides and bromides, the gap in r²SCAN with a U was up to 1.5 eV too narrow. We have tested no fluoride, whose gap may be several eV too narrow."], "caution": "Some of these results are doubtful; see the notes after them.", "structure": {"cell": {"a": 4.663, "c": 3.073}, "sites": [["Ni", "2a", 0, 0, 0], ["F", "4f", 0.303, 0.303, 0]], "relaxed_in": "r²SCAN+U (U = 2.4 eV on Ni)", "starting_structure": "a calculated one from the Materials Project"}, "values": {"magnetic_order": "antiferromagnetic", "kind_of_order_is_decided_in_this_method": true, "net_moment_μB_per_formula_unit": 0.0, "site_moments_μB": {"Ni": [1.75, -1.75]}, "list_of_orders": [{"order": "the ground state's order (spins opposed in none of the Ni–Ni pairs at 3.08 Å, all at 3.64 Å and none at 4.66 Å)", "energy_meV_per_magnetic_atom": -19.9}, {"order": "spins opposed in half of the Ni–Ni pairs at 3.08 Å, 3/4 at 3.64 Å and none at 4.66 Å", "energy_meV_per_magnetic_atom": -15.4}, {"order": "spins opposed in all of the Ni–Ni pairs at 3.08 Å, half at 3.64 Å and half at 4.66 Å", "energy_meV_per_magnetic_atom": -11.1}, {"order": "spins opposed in none of the Ni–Ni pairs at 3.08 Å, half at 3.64 Å and half at 4.66 Å", "energy_meV_per_magnetic_atom": -10.7}, {"order": "parallel spins", "energy_meV_per_magnetic_atom": 0}]}, "measured": ["The measured magnetic order is antiferromagnetic, with canted moments, at low temperature (quoted by Hutchings et al., Physical Review B, 1970).", "The measured ordered moment of its Ni atoms is 1.99 μB, at a low temperature (quoted by Chatterji and Hansen, arXiv:1106.1349, 2011).", "A real order can be non-collinear, or repeat over a longer distance than any of the few arrangements that are calculated.", "An ordered moment that is measured by neutrons includes the orbital part, and in an antiferromagnet is lowered by zero-point fluctuations of the spins, while a calculated one is the spin within a sphere."], "ground_state": {"method": "r²SCAN+U", "program": "dft", "energy_above_hull_meV_per_atom": 0}, "notes_on_the_results": {"notes": ["By their coarse meshes of k-points, the list's energies can be several meV off.", "The crystal's relaxation began in space group Pnnm with 6 atoms in the primitive cell, and ended within 0.03 Å of the higher symmetry of space group P4_2/mnm.", "Spins are parallel out to 3.07 Å, and opposed in all of the Ni–Ni pairs at 3.64 Å and in none at 4.66 Å. The spins form alternating (010) layers, 2.3 Å apart.", "This is the lowest state found from ten collinear starts. The list's distances and energies, per Ni, are from rougher runs with fewer k-points, on the structure relaxed from parallel spins. With the two compared states relaxed and with the full k-points, this state lies 20 meV per Ni below parallel spins. The list leaves out further states, from −10.7 up."]}}